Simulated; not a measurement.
{"formula": "Ti4VIr3", "space_group": "Pmmm", "property": "Mössbauer parameters", "of": {"nucleus": "193Ir"}, "method": {"name": "r²SCAN", "program": "dft", "known_error": "These runs use the DFT code's usual PAW data, as the ground state did."}, "notes": ["The hyperfine field rests on the calculated magnetic order, leaves out its orbital and dipolar parts, which can be as large, and isn't given as a value. It has hardly been tested at this nucleus, and may be several times off.", "Spin–orbit coupling is left out, which can move the gradients at and beside Ir. In our tests it moved some heavy elements' by next to nothing, and Bi's in Bi₂Se₃ by over half.", "The gradients are those of the magnetic state, whose order, uneven filling of the orbitals or slight distortion can give a site a gradient or an asymmetry that the structure's symmetry forbids.", "The remaining notes are on the crystal's structure and ground state.", "r²SCAN can give a metal moments that are too large, or that the real one lacks, and can choose the wrong order."], "caution": "The crystal's structure or ground state is in some doubt; see the notes after the results.", "structure": {"cell": {"a": 3.084, "b": 4.386, "c": 8.708}, "sites": [["Ti", "1a", 0, 0, 0], ["Ti", "1c", 0, 0, 0.5], ["Ti", "2r", 0, 0.5, 0.2425], ["V", "1f", 0.5, 0.5, 0], ["Ir", "1h", 0.5, 0.5, 0.5], ["Ir", "2s", 0.5, 0, 0.2526]], "relaxed_in": "r²SCAN", "starting_structure": "a calculated one from the Alexandria database"}, "values": {"sites": {"Ir1": {"isomer_shift_mm_per_s": 1.2, "quadrupole_splitting_mm_per_s": 0.95, "Vzz_1e21_V_per_m2": 6.14, "asymmetry": 0.07, "Vzz_axis": "along a", "contact_hyperfine_field_T": null}, "Ir2": {"isomer_shift_mm_per_s": 1.62, "quadrupole_splitting_mm_per_s": 2.12, "Vzz_1e21_V_per_m2": 13.7, "asymmetry": 0.03, "Vzz_axis": "along a", "contact_hyperfine_field_T": null}}, "mean_isomer_shift_mm_per_s": 1.48}, "ground_state": {"method": "r²SCAN", "program": "dft", "energy_above_hull_meV_per_atom": 42, "magnetic_order": "ferromagnetic", "kind_of_order_is_decided_in_this_method": false}, "notes_on_the_results": {"notes": ["The parameters are for atoms at rest. Velocities are for the γ ray of 73 keV. The splitting has the sign of eQVzz, for the ground level's tabulated quadrupole moment Q of +751 mb (Stone, IAEA, INDC(NDS)-0833, 2021). A site's number counts its element's sites in the structure's order.", "At Ir1 the calculation gives a contact hyperfine field of −4.5 T, counted as positive along the crystal's net spin moment.", "At Ir2 the calculation gives a contact hyperfine field of −0.4 T, counted as positive along the crystal's net spin moment.", "By Löwdin's projections in the DFT code, Ir1's d orbitals hold 8.01 electrons, and dxy + dx²−y² − (dxz + dyz)/2 − dz² is −0.04, with z along the axis of Vzz; Ir2's d orbitals hold 7.98 electrons, and dxy + dx²−y² − (dxz + dyz)/2 − dz² is +0.01, with z along the axis of Vzz. These counts move charge from anions to cations, so they compare only between sites with like neighbours, and to about 0.03 electron. A positive imbalance makes Vzz more positive, but uneven p orbitals, which aren't counted, often outweigh it.", "The isomer shift is against Ir metal, from the density at the nucleus by a straight line that is fitted to the measured shifts of 7 sites. So few sites make the known error itself unsure, and five of them are complex ions, which we calculated in salts of our own choice.", "The remaining notes are on the crystal's structure and ground state.", "Another structure of this formula, one built by analogy with a form of Ti₄MoIr₃, in space group I4/mmm, lies 37 meV per atom below the crystal.", "The magnetic order is undecided, since the lowest states are too close to rank with confidence."]}, "run_times": {"this_property": ["r²SCAN single point with electric field gradients (8 atoms, 3,328 k-points, spin-polarised): 3.6 min on 16 vCPUs (Intel Xeon).", "r²SCAN single point with electric field gradients on a coarser k-mesh as a check (8 atoms, 1,584 k-points, spin-polarised): 1.8 min on 16 vCPUs (Intel Xeon).", "r²SCAN single point (8 atoms, 704 k-points, spin-polarised): 43 s on 16 vCPUs (AMD EPYC).", "Together these used 99 vCPU-minutes."]}}